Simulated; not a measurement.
{"formula": "ScCl", "space_group": "R-3m", "property": "orbital make-up of the electronic states", "method": {"name": "r²SCAN+rVV10, with Löwdin's projections of the states", "program": "our DFT code", "known_error": "In our tests on 61 crystals, our DFT code and VASP agreed within 0.05 eV on a centre and 1 point on a share nine times in ten, but another choice of orbitals often changes a share by 10 to 60% of itself, and typically moves a centre by 0.1 eV, or by 0.3 for an early metal's d and 0.7 for a metal's p."}, "notes": ["Our DFT code projects the states on free atoms' orbitals, made orthogonal by Löwdin's method, and our own script averages over energy, so counts and shares are approximate.", "A shell's centre is the mean energy of the middle 80% of its filled states, over all its element's atoms, and its marks are the means around their 10% and 90% points. Its count includes its share of the bonds, so a formally empty shell has one too.", "Energies are from the Fermi level, and states are counted down to −17 eV. A shell may have gaps between its marks, so its centre is a mean and needn't be a level. Weight in a distant band can pull a mark far out, and the centre too.", "Densities of states are of both spins, and are converged to about 5%, except beside narrow peaks and in dips. Those at the Fermi level are averaged over about 0.1 eV, so beside a steep edge they take in its tail.", "The rest of the states lies in shells that aren't named, such as most elements' outer s, or in no orbital, as between the atoms. Most metals' empty p shells aren't projected on, so their neighbours' counts and shares take in part of that weight.", "The d shell of Sc is wide enough to take in part of the neighbours' states, so its weight in the filled states and at the Fermi level can be too high.", "The remaining notes are on the crystal's structure and ground state.", "Without a U, r²SCAN+rVV10 can turn an insulating oxide or halide with moments into a metal.", "r²SCAN+rVV10 can give a metal moments that are too large, or that the real one lacks, and can choose the wrong order."], "caution": "The crystal's structure or ground state is in some doubt; see the notes after the results.", "structure": {"cell": {"a": 3.459, "c": 26.536}, "sites": [["Sc", "6c", 0, 0, 0.214], ["Cl", "6c", 0, 0, 0.3913]], "relaxed_in": "r²SCAN+rVV10", "starting_structure": "a calculated one from the Materials Project"}, "values": {"filled_shells": {"Sc 3d": {"electrons_per_atom": 1.7, "centre_eV": -2.14, "lower_mark_eV": -6.1, "upper_mark_eV": -0.6}, "Cl 3p": {"electrons_per_atom": 5.4, "centre_eV": -5.86, "lower_mark_eV": -6.9, "upper_mark_eV": -4.8}}, "states_at_the_fermi_level_per_eV_per_atom": 0.6, "mean_states_per_eV_per_atom_in_ranges_from_the_fermi_level": {"−1.5 to 0 eV": 0.43, "−0.3 to 0 eV": 0.21, "0 to 0.3 eV": 1.28, "0 to 1.5 eV": 0.87}, "shares_at_the_fermi_level_percent": {"Sc 3d": 77, "Cl 3p": 5, "the rest": 18}, "states_at_the_fermi_level_per_eV_per_atom_of_its_element": {"Sc 3d": 0.92, "Cl 3p": 0.058}}, "ground_state": {"method": "r²SCAN+rVV10", "program": "our DFT code", "energy_above_hull_meV_per_atom": 0, "magnetic_order": "ferromagnetic", "kind_of_order_is_decided_in_this_method": false}, "notes_on_the_results": {"notes": ["Within 1.5 eV of the Fermi level the density of states, per eV and atom and averaged over about 0.1 eV, is highest (1.46) at +1.30 eV. Within 1.5 eV of the Fermi level it is lowest (0.100) at −0.25 eV.", "The remaining notes are on the crystal's structure and ground state.", "The magnetic order is undecided, since the lowest states are too close to rank with confidence."]}, "run_times": {"this_property": ["Our DFT code, r²SCAN+rVV10 single point with density of states (4 atoms, 12×12×12 k-mesh, 22×22×22 k-mesh for the density of states, spin-polarised): 40 s on 16 vCPUs (AMD EPYC)."]}}